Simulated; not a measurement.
{"material": "amorphous La₂Hf₂O₇", "defect": "interstitial Na", "method": "These results are calculated by density functional theory, in the hybrid HSE06 unless a key names another functional. The film is modelled by 6 periodic cells, with no surface, which were chosen from 8 for a low energy and a wide gap. First the learned potential PET-MAD-S 1.6 quenched them from the melt at about 80 K/ps, with springs to keep hot anions from pairing. r²SCAN then aged each by keeping whichever of over 100 local disturbances lowered it, and r²SCAN+rVV10 relaxed it to zero stress. Plain r²SCAN then relaxed its atoms once more. Each site is a random hollow of a cell. The film only relaxes about the defect, and isn't melted or annealed with it, so an impurity that was there during growth may be bonded otherwise. The search can move the defect by a bond or more, and to another place at each charge. Our plane-wave PAW DFT code relaxed each charge at fixed volume and spin, first in r²SCAN (500 eV) from distorted starts and from the neighbouring charges' structures, and then in HSE06 (450 eV) from the best of those, at Γ. Spin–orbit coupling and zero-point motion are left out. Charged cells have Kumagai and Oba's correction, and vertical levels that of Gake et al., both in our own code, with the film's dielectric constants from perturbation theory in r²SCAN, at Γ in one to three of its cells.", "known_error": "In our tests, mostly on vacancies, H and main-group guests in oxides and nitrides, a site's thermodynamic level in HSE06 moved by 0.05 eV in VASP at the same structures (root mean square), by 0.2 in a cell four times as large, and by 0.2 with 60% more starts, which moved a mean of six sites by 0.1. Most hardly moved, and a few by 1 eV or more. Those starts moved HSE06's vertical levels by 0.4 eV, and formation energies in both HSE06 and r²SCAN by 0.2, apart from two sites in Si₃N₄. Where we compared them, HSE06's gaps of such cells lay from about 1.5 eV under measured ones (SiO₂ and AlN) to about 1 over (Nb₂O₅), so whether a level near an edge is in a real film's gap isn't settled.", "check_against_measurements": "In HSE06, eleven vertical levels in amorphous oxides were 0.9 eV from measured absorption, photoemission and detrapping energies (root mean square), which misses our bar of 0.6, though an absorption also has the attraction that these leave out. The error in a change was 1.2 eV, against 2.1 for predicting none. HSE06's thermodynamic levels in two silicate glasses failed against redox potentials in melts: under 80% of pairs were in order, and changes were worse than predicting none. A melt compensates each charge and these cells don't, and the errors follow the defect's charge, by about 1 eV for each unit.", "definitions": "A level is the Fermi level at which two relaxed charges are equal in energy, whatever barrier lies between them. A vertical level keeps the atoms of its first charge, and has no attraction between electron and hole. Each method's edges are its own highest filled and lowest empty levels of the same cell with nothing added. They can be tail states, and they and the film's own traps can lie on the miscoordinated atoms that a fast quench leaves. U is the level at which a charge gains an electron less that at which it loses one. It is given only at sites where every carrier is on or beside the defect, and the spin on the Na changes in both steps with no bond between anions made or broken, so its mean needn't be the difference of the mean levels. A carrier counts as spread if under about half of it lies in a sphere of 15 atoms' volume. So small a cell can't hold a shallow, hydrogen-like state. A state with no unpaired electron is spin-restricted. Each method has its own state of each charge, which is the lowest that it found, except that one with a spread carrier has to be 0.7 eV lower to count, and one with a carrier trapped elsewhere 0.5 eV. Charges that weren't tried can be lower, as the film itself can trap further carriers. A bond is any contact within 0.45 Å of the covalent radii's sum that no third atom bridges at over 80°. Formation energies have the Fermi level at the method's own valence edge, and exchange atoms with bcc Na. They leave out what the glass itself gained, where undoing the defect shows a gain. If the Na held all the change, its formal valence would be the charge.", "charges_tried": ["+1", "0"], "sites": 6, "levels": [{"charges": "+1/0", "above_valence_edge_in_hse06_ev": {"mean": 4.54, "standard_deviation": 0.22, "sites": 6}, "below_conduction_edge_in_hse06_ev": {"mean": 0.8, "standard_deviation": 0.18, "sites": 6}, "above_valence_edge_by_site_in_hse06_ev": [4.6, 4.31, 4.57, 4.42, 4.92, 4.39], "above_valence_edge_in_r2scan_ev": {"mean": 3.71, "standard_deviation": 0.2, "sites": 6}, "notes_on_hse06": ["At all 6 sites a carrier lies mainly on the film's atoms beyond the defect's first neighbours at charge 0, in a trap that the film has anyway or that the defect made."]}], "states_in_hse06": [{"charge": "+1", "sites_where_it_is_the_lowest_of_the_charges_tried_somewhere_in_the_gap": 6, "sites_by_unpaired_electrons": {"0": 6}, "bonds_of_the_added_Na": {"O": {"mean_number": 5.0, "mean_length_angstrom": 2.37}}, "formation_energy_in_r2scan_ev": {"mean": -3.01, "standard_deviation": 0.35, "sites": 6}}, {"charge": "0", "sites_by_where_its_carriers_lie": {"some trapped elsewhere in the film": 6}, "sites_where_it_is_the_lowest_of_the_charges_tried_somewhere_in_the_gap": 6, "sites_by_unpaired_electrons": {"1": 6}, "sites_by_element_with_most_spin": {"La": 4, "Hf": 2}, "spin_on_the_added_Na_where_the_state_has_unpaired_electrons": {"mean": 0.01, "standard_deviation": 0.02, "sites": 6}, "bonds_of_the_added_Na": {"O": {"mean_number": 5.0, "mean_length_angstrom": 2.36}}, "formation_energy_in_r2scan_ev": {"mean": 0.71, "standard_deviation": 0.41, "sites": 6}}], "film": {"cells": 6, "atoms_in_a_cell": {"Hf": 20, "La": 20, "O": 70}, "atoms_of_all_its_cells_by_number_of_bonds_in_r2scan": {"Hf": {"5": 11, "6": 97, "7": 12}, "La": {"5": 4, "6": 22, "7": 49, "8": 41, "9": 4}, "O": {"2": 1, "3": 117, "4": 283, "5": 19}}, "density_in_r2scan_rvv10_g_per_cm3": 7.65, "static_dielectric_constant_in_r2scan": 21.95, "electronic_dielectric_constant_in_r2scan": 4.19, "gap_in_hse06_ev": 5.33, "gap_in_r2scan_ev": 4.24, "cells_found_to_trap_one_hole_stably_with_nothing_added_in_hse06": "6 of 6", "level_of_that_hole_above_valence_edge_in_hse06_ev": {"mean": 0.78, "standard_deviation": 0.09, "sites": 6}, "cells_found_to_trap_one_electron_stably_with_nothing_added_in_hse06": "6 of 6", "level_of_that_electron_above_valence_edge_in_hse06_ev": {"mean": 4.6, "standard_deviation": 0.2, "sites": 6}}, "run_times": ["a batch of r²SCAN relaxations in our DFT code, 56 runs (110 to 111 atoms): 16 to 1,004 s each on 16 vCPUs (AMD EPYC).", "a batch of HSE06 relaxations in our DFT code, 28 runs (110 to 111 atoms): 64 to 1,078 s each on 16 vCPUs (AMD EPYC, Intel Xeon)."]}